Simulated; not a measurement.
{"material": "amorphous SiO₂/largely crystalline HfO₂ with an oxide layer of 75% La and 25% Mg", "family": "dipole layers between amorphous silica and largely crystalline hafnia", "design": {"dopant": "La", "codopant": "Mg", "share": 25}, "added_cations_1e14_per_cm2": {"La": 5.44, "Mg": 1.81}, "method": "Learned potentials made this structure. NEP89 quenched the two films, and PET-MAD relaxed them, and then, with every mass set to 25 u, melted the middle of the stack at 5000 K, held it at 3200 K for 4.5 ps, cooled it to 1400 K in 9 ps and then to 100 K, and relaxed it. r²SCAN at 500 eV (PAW, Γ point, dipole correction) then relaxed it for up to 12 steps, towards 0.12 eV/Å. Atoms tagged 0 stayed where the potentials put them, and those tagged 2 moved as one body. The undoped stacks' and crystalline oxides' values were calculated beforehand in the DFT code, with the same PAW files. A threshold shift is the vacuum step of a blank, which is the same stack with a layer of HfO₂, less this stack's.", "check_against_measurements": "This method missed its check: for six elements, differences between mean shifts were 0.32 V off, where 0.25 was allowed and predicting no change gives 0.44. That supports a large change's direction, and not its size. The other quantities are unchecked.", "limits": "There is no silicon channel, gate metal or fixed charge, and the layer was put at the interface by hand. The potentials have no explicit long-range electrostatics. PET-MAD's energies favour large dipoles more than r²SCAN's do, so it probably exaggerates differences between layers. The slab's free faces can set its gap. The melt's height is fixed by an assumed volume for each oxide, which the added thickness mostly repeats.", "note": "This is one small glass. Its step scatters from glass to glass by 0.6 to 1.2 V, depending on the layer, so only the mean of many is a prediction. A state's shares are as the DFT code divides it among the atoms, and another division would give other shares.", "zero_of_the_shifts": "The blank only adds HfO₂ to HfO₂, which should shift nothing, yet its vacuum step lies 0.26 ± 0.05 V from that of the stack with no layer, for an unknown cause. So the zero of these shifts is unsure by about that much, and those from the blank were mostly more negative than the measured ones.", "threshold_shift_of_all_cells_V": {"mean": -0.544, "standard_error": 0.069, "cells": 126, "mean_from_the_stack_with_no_layer": -0.279}, "r2SCAN": {"vacuum_step_hafnia_less_silica_eV": -0.283, "slab_gap_eV": 4.224, "highest_filled_state_shares": {"Si": 0.0, "O": 0.95, "Hf": 0.05, "Mg": 0.0, "La": 0.0}, "lowest_empty_state_shares": {"Si": 0.11, "O": 0.57, "Hf": 0.13, "Mg": 0.02, "La": 0.17}, "threshold_shift_V": -0.984, "largest_force_left_eV_per_angstrom": 0.106, "dopants": {"La": {"effective_coordination_number": 4.92, "oxygen_bond_angstrom": 2.395, "share_of_its_oxygens_on_Si": 0.59, "share_of_its_oxygens_on_Hf": 0.52}, "Mg": {"effective_coordination_number": 3.83, "oxygen_bond_angstrom": 1.979, "share_of_its_oxygens_on_Si": 0.75, "share_of_its_oxygens_on_Hf": 0.38}}, "Si_O_Si_bridges": 38, "oxygens_on_one_Si": 20, "O_O_bonds": 0}, "structure_from_the_learned_potentials": {"cell_angstrom": [10.5, 10.5, 29.0], "elements": "Si O Si O O O O O O Si O O Si O O O Si O O O Si O O O Si O O O O O Si O Si Si Si Si Si Si O O O O O Si Si O O O Si O O Si O Si Si O O Si O Si O O O O Si O O O O O Si O O O O Hf O O O O Hf O O Hf O Hf Hf O O O O O Hf O Hf O Hf O Hf Hf Hf O Hf O Hf O Hf O Hf O O Hf O O Hf O Hf O O O O O O Hf Hf Hf Hf O O O O Hf O O O O O O O O O Hf O O Mg O O La O La O Mg O La La O O O La La O O O", "tags": "1101011001111011100000001111101011110001110010010010100110011011100100011222211212221212111121121112121222112221121122111211122112222222111122121111111111111111111", "positions_angstrom": [[4.556, 8.658, 16.281], [7.346, 5.271, 13.957], [9.562, 9.841, 6.367], [7.955, 1.666, 10.039], [8.583, 8.67, 5.759], [8.003, 3.341, 16.127], [9.516, 9.213, 13.965], [3.155, 3.699, 7.922], [9.185, 4.072, 5.663], [1.363, 5.072, 14.336], [2.055, 1.095, 11.923], [8.291, 0.241, 12.212], [8.127, 8.001, 9.455], [2.905, 9.26, 7.655], [2.149, 8.434, 10.103], [5.872, 3.418, 9.66], [3.196, 9.294, 9.245], [1.441, 1.63, 7.358], [7.373, 2.01, 5.842], [2.531, 6.176, 7.372], [7.741, 3.559, 6.294], [5.068, 5.57, 7.652], [2.299, 7.861, 5.432], [6.284, 1.317, 8.114], [7.074, 4.283, 12.604], [1.081, 3.034, 9.595], [8.704, 9.487, 9.893], [6.907, 2.973, 13.673], [2.346, 1.188, 18.355], [8.574, 0.166, 7.384], [2.224, 6.732, 16.49], [7.752, 3.458, 7.949], [3.428, 1.231, 11.11], [6.966, 2.458, 9.015], [5.656, 8.648, 10.674], [7.001, 4.03, 14.998], [7.122, 0.737, 6.857], [2.515, 6.272, 5.755], [0.587, 4.054, 7.378], [3.38, 0.363, 9.728], [2.26, 6.787, 18.099], [3.861, 5.262, 9.873], [2.121, 0.061, 5.454], [1.067, 1.28, 5.789], [8.877, 0.233, 13.725], [4.037, 5.784, 5.278], [10.129, 0.573, 5.455], [0.874, 5.219, 11.289], [3.575, 5.255, 8.207], [0.416, 9.106, 6.879], [5.552, 4.089, 15.645], [7.108, 8.424, 6.458], [3.618, 0.919, 14.643], [5.492, 5.781, 6.092], [1.964, 9.177, 6.329], [6.913, 7.615, 10.514], [3.665, 2.862, 10.912], [1.657, 3.068, 8.094], [7.347, 8.009, 8.018], [4.745, 4.021, 10.629], [9.281, 6.92, 9.432], [6.373, 9.893, 6.299], [4.645, 8.527, 9.407], [5.557, 4.577, 11.931], [7.851, 0.132, 10.678], [0.985, 2.749, 5.08], [1.237, 5.369, 5.207], [8.245, 4.22, 11.541], [6.233, 7.219, 5.826], [6.572, 4.59, 5.766], [0.334, 4.105, 5.777], [9.916, 1.464, 13.814], [1.153, 10.04, 15.641], [2.365, 8.177, 22.1], [0.602, 3.244, 23.915], [4.114, 7.064, 22.386], [5.859, 5.657, 21.9], [9.57, 9.377, 17.995], [0.509, 1.452, 20.247], [7.618, 0.437, 23.851], [2.401, 0.889, 16.256], [4.11, 3.248, 23.913], [0.608, 0.435, 23.857], [4.108, 1.813, 22.388], [2.139, 5.23, 15.873], [0.614, 7.061, 22.393], [9.337, 0.083, 19.708], [7.606, 3.247, 23.91], [7.316, 4.698, 19.14], [4.092, 1.648, 20.238], [9.266, 1.455, 18.179], [3.76, 9.911, 16.924], [9.356, 4.396, 23.488], [5.697, 7.868, 17.112], [4.026, 9.85, 13.34], [2.352, 0.4, 21.903], [2.633, 10.446, 19.918], [0.84, 2.274, 16.5], [3.903, 2.901, 18.623], [2.356, 4.396, 23.488], [0.337, 7.884, 18.391], [5.858, 2.928, 22.093], [6.014, 0.309, 19.554], [4.106, 5.688, 23.854], [0.604, 1.81, 22.386], [4.12, 8.496, 23.914], [7.798, 2.918, 18.47], [0.929, 9.35, 19.702], [5.859, 4.398, 23.482], [7.613, 8.496, 23.912], [5.864, 8.18, 22.091], [9.068, 5.636, 19.76], [7.766, 0.289, 14.926], [9.357, 5.656, 21.907], [2.532, 5.642, 19.814], [4.786, 8.398, 12.022], [9.367, 9.649, 23.484], [9.367, 8.178, 22.099], [3.647, 2.607, 16.649], [7.659, 1.74, 20.163], [7.734, 6.98, 20.351], [0.618, 8.493, 23.92], [6.565, 10.476, 17.524], [0.809, 8.582, 14.437], [0.573, 2.487, 18.496], [7.609, 1.812, 22.382], [5.867, 9.646, 23.483], [7.579, 9.666, 19.869], [1.196, 6.602, 13.834], [5.861, 0.404, 21.9], [7.605, 5.689, 23.86], [7.614, 7.064, 22.387], [4.11, 0.437, 23.856], [2.355, 2.924, 22.103], [9.362, 0.403, 21.896], [2.35, 5.652, 21.904], [2.571, 4.262, 13.601], [9.698, 3.903, 18.849], [4.384, 9.616, 19.656], [2.008, 3.777, 19.147], [0.608, 5.685, 23.865], [2.365, 9.646, 23.488], [4.274, 4.805, 18.966], [9.356, 2.931, 22.094], [9.822, 2.69, 15.33], [3.429, 7.53, 15.79], [0.058, 4.18, 14.318], [2.438, 6.844, 11.606], [6.327, 10.131, 10.571], [0.848, 2.915, 12.152], [5.847, 2.254, 18.264], [3.695, 3.965, 15.236], [4.612, 0.725, 12.087], [9.744, 4.813, 9.794], [5.82, 6.634, 19.224], [5.246, 9.252, 14.905], [0.574, 6.562, 20.089], [0.801, 7.522, 16.3], [5.755, 1.31, 15.81], [7.858, 8.95, 16.546], [9.256, 6.751, 18.125], [2.286, 8.912, 13.164], [3.887, 6.975, 20.338]]}, "structure_after_r2SCAN": {"cell_angstrom": [10.5, 10.5, 29.0], "elements": "Si O Si O O O O O O Si O O Si O O O Si O O O Si O O O Si O O O O O Si O Si Si Si Si Si Si O O O O O Si Si O O O Si O O Si O Si Si O O Si O Si O O O O Si O O O O O Si O O O O Hf O O O O Hf O O Hf O Hf Hf O O O O O Hf O Hf O Hf O Hf Hf Hf O Hf O Hf O Hf O Hf O O Hf O O Hf O Hf O O O O O O Hf Hf Hf Hf O O O O Hf O O O O O O O O O Hf O O Mg O O La O La O Mg O La La O O O La La O O O", "tags": "1101011001111011100000001111101011110001110010010010100110011011100100011222211212221212111121121112121222112221121122111211122112222222111122121111111111111111111", "positions_angstrom": [[4.468, 8.874, 16.247], [7.354, 5.44, 13.821], [9.562, 9.841, 6.367], [7.892, 1.722, 10.05], [8.583, 8.67, 5.759], [7.937, 3.58, 16.057], [9.389, 9.392, 13.953], [3.155, 3.699, 7.922], [9.185, 4.072, 5.663], [1.246, 5.281, 14.284], [2.026, 1.162, 11.891], [8.098, 0.346, 12.238], [8.061, 8.068, 9.492], [2.905, 9.26, 7.655], [2.011, 8.584, 10.094], [5.799, 3.447, 9.598], [3.125, 9.365, 9.251], [1.441, 1.63, 7.358], [7.373, 2.01, 5.842], [2.531, 6.176, 7.372], [7.741, 3.559, 6.294], [5.068, 5.57, 7.652], [2.299, 7.861, 5.432], [6.284, 1.317, 8.114], [7.086, 4.409, 12.509], [1.075, 3.057, 9.589], [8.622, 9.557, 9.934], [6.919, 3.13, 13.605], [2.275, 1.459, 18.27], [8.574, 0.166, 7.384], [2.139, 6.97, 16.424], [7.752, 3.458, 7.949], [3.386, 1.319, 11.063], [6.921, 2.488, 9.007], [5.576, 8.708, 10.705], [6.967, 4.238, 14.892], [7.122, 0.737, 6.857], [2.515, 6.272, 5.755], [0.587, 4.054, 7.378], [3.34, 0.446, 9.683], [2.18, 7.024, 18.028], [3.832, 5.319, 9.855], [2.121, 0.061, 5.454], [1.067, 1.28, 5.789], [8.775, 0.417, 13.705], [4.037, 5.784, 5.278], [10.129, 0.573, 5.455], [0.874, 5.326, 11.2], [3.575, 5.255, 8.207], [0.416, 9.106, 6.879], [5.5, 4.33, 15.489], [7.108, 8.424, 6.458], [3.544, 1.128, 14.58], [5.492, 5.781, 6.092], [1.964, 9.177, 6.329], [6.835, 7.684, 10.529], [3.62, 2.954, 10.908], [1.657, 3.068, 8.094], [7.347, 8.009, 8.018], [4.719, 4.087, 10.6], [9.241, 7.016, 9.488], [6.373, 9.893, 6.299], [4.528, 8.535, 9.478], [5.562, 4.672, 11.856], [7.744, 0.201, 10.69], [0.985, 2.749, 5.08], [1.237, 5.369, 5.207], [8.235, 4.305, 11.425], [6.233, 7.219, 5.826], [6.572, 4.59, 5.766], [0.334, 4.105, 5.777], [9.84, 1.628, 13.716], [1.061, 10.294, 15.533], [2.282, 8.453, 22.027], [0.519, 3.52, 23.842], [4.031, 7.34, 22.313], [5.777, 5.933, 21.828], [9.488, 9.64, 17.951], [0.442, 1.721, 20.165], [7.535, 0.713, 23.778], [2.317, 1.123, 16.188], [4.027, 3.524, 23.84], [0.526, 0.711, 23.784], [4.025, 2.089, 22.315], [2.008, 5.466, 15.814], [0.531, 7.337, 22.32], [9.258, 0.362, 19.644], [7.523, 3.523, 23.838], [7.248, 4.981, 19.06], [4.007, 1.938, 20.165], [9.184, 1.721, 18.107], [3.611, 10.094, 16.873], [9.273, 4.672, 23.415], [5.606, 8.092, 17.084], [3.94, 10.02, 13.331], [2.269, 0.676, 21.83], [2.552, 10.729, 19.85], [0.762, 2.506, 16.417], [3.82, 3.168, 18.533], [2.273, 4.672, 23.415], [0.269, 8.151, 18.324], [5.775, 3.204, 22.02], [5.922, 0.597, 19.503], [4.024, 5.964, 23.781], [0.521, 2.086, 22.313], [4.037, 8.772, 23.842], [7.724, 3.196, 18.41], [0.873, 9.617, 19.621], [5.776, 4.674, 23.409], [7.531, 8.772, 23.84], [5.782, 8.456, 22.018], [8.997, 5.916, 19.677], [7.722, 0.545, 14.944], [9.274, 5.932, 21.834], [2.445, 5.896, 19.748], [4.735, 8.51, 12.076], [9.284, 9.925, 23.411], [9.284, 8.454, 22.026], [3.574, 2.862, 16.551], [7.574, 2.034, 20.098], [7.675, 7.263, 20.275], [0.536, 8.769, 23.847], [6.419, 10.709, 17.473], [0.706, 8.806, 14.378], [0.493, 2.758, 18.415], [7.526, 2.088, 22.309], [5.784, 9.922, 23.41], [7.494, 9.971, 19.816], [1.022, 6.796, 13.767], [5.778, 0.68, 21.828], [7.522, 5.965, 23.787], [7.531, 7.339, 22.314], [4.028, 0.713, 23.783], [2.272, 3.2, 22.03], [9.28, 0.679, 21.823], [2.267, 5.928, 21.832], [2.495, 4.532, 13.537], [9.62, 4.172, 18.783], [4.303, 9.906, 19.608], [1.924, 4.037, 19.074], [0.525, 5.961, 23.792], [2.282, 9.922, 23.415], [4.184, 5.065, 18.893], [9.273, 3.207, 22.021], [9.723, 2.849, 15.259], [3.38, 7.712, 15.721], [-0.014, 4.328, 14.242], [2.367, 7.001, 11.598], [6.23, 10.189, 10.521], [0.867, 3.031, 12.148], [5.77, 2.53, 18.179], [3.628, 4.241, 15.165], [4.578, 0.824, 12.034], [9.754, 4.912, 9.727], [5.734, 6.884, 19.198], [5.183, 9.483, 14.893], [0.493, 6.847, 20.018], [0.74, 7.793, 16.23], [5.679, 1.567, 15.759], [7.756, 9.184, 16.542], [9.191, 7.019, 18.03], [2.226, 9.054, 13.14], [3.786, 7.242, 20.269]]}, "run_times": ["melt and quench of 2 cells with the learned potential PET-MAD, 64 runs (163 atoms): 2,056 to 5,463 s each on 4 vCPUs (AMD EPYC, Intel Xeon).", "r²SCAN relaxation, 126 runs (163 atoms): 130 to 1,142 s each on 16 vCPUs (AMD EPYC, Intel Xeon).", "HSE06 single point, 4 runs (163 atoms): 418 to 1,018 s each on 16 vCPUs (AMD EPYC, Intel Xeon)."]}